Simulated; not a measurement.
{"material": "amorphous SiO₂/largely crystalline HfO₂ with an oxide layer of Cs, at 3.6×10¹⁴ cations/cm²", "family": "thinner and thicker dipole layers between amorphous silica and largely crystalline hafnia", "design": {"dopant": "Cs", "codopant": null, "share": 50, "cations": 4}, "added_cations_1e14_per_cm2": {"Cs": 3.63}, "method": "Learned potentials made this structure. NEP89 quenched the two films, and PET-MAD relaxed them, and then, with every mass set to 25 u, melted the middle of the stack at 5000 K, held it at 3200 K for 4.5 ps, cooled it to 1400 K in 9 ps and then to 100 K, and relaxed it. r²SCAN at 500 eV (PAW, Γ point, dipole correction) then relaxed it for up to 12 steps, towards 0.12 eV/Å. Atoms tagged 0 stayed where the potentials put them, and those tagged 2 moved as one body. The undoped stacks' and crystalline oxides' values were calculated beforehand in the DFT code, with the same PAW files. A threshold shift is the vacuum step of a blank, which is the same stack with a layer of HfO₂, less this stack's. The blank's layer has as many cations as this one. What HSE06 adds to the blank is taken from a blank with eight. No cell was tested for whether bonds still join the silica to the hafnia.", "check_against_measurements": "At this dose the method failed its check. With La, Al and Y, mean shifts from the blank were 0.165 V off, where predicting no shift gives 0.166, though the three came out in the measured order. From the stack with no layer, which wasn't the check's zero, they were 0.05 V off. The measured values were interpolated or scaled from other doses, and the other elements and quantities are unchecked at this one. No measured shift was compared for Cs.", "limits": "There is no silicon channel, gate metal or fixed charge, and the layer was put at the interface by hand. The potentials have no explicit long-range electrostatics. PET-MAD's energies favour large dipoles more than r²SCAN's do, so it probably exaggerates differences between layers. The slab's free faces can set its gap. The melt's height is fixed by an assumed volume for each oxide, which the added thickness mostly repeats.", "note": "This is one small glass. Its step scatters from glass to glass by 0.6 to 1.2 V, depending on the layer, so only the mean of many is a prediction. A state's shares are as the DFT code divides it among the atoms, and another division would give other shares.", "zero_of_the_shifts": "The blank only adds HfO₂ to HfO₂, which should shift nothing, yet its vacuum step lies 0.21 ± 0.05 V from that of the stack with no layer, for an unknown cause. So the zero of these shifts is unsure by about that much, and those from the blank were mostly more negative than the measured ones.", "threshold_shift_of_all_cells_V": {"mean": -1.535, "standard_error": 0.116, "cells": 126, "mean_from_the_stack_with_no_layer": -1.317}, "r2SCAN": {"vacuum_step_hafnia_less_silica_eV": -0.174, "slab_gap_eV": 3.552, "highest_filled_state_shares": {"O": 0.95, "Si": 0.0, "Hf": 0.05, "Cs": 0.0}, "lowest_empty_state_shares": {"O": 0.41, "Si": 0.0, "Hf": 0.5, "Cs": 0.09}, "threshold_shift_V": -1.207, "largest_force_left_eV_per_angstrom": 0.845, "dopants": {"Cs": {"effective_coordination_number": 5.34, "oxygen_bond_angstrom": 3.083, "share_of_its_oxygens_on_Si": 0.38, "share_of_its_oxygens_on_Hf": 0.81}}, "Si_O_Si_bridges": 46, "oxygens_on_one_Si": 4, "O_O_bonds": 0}, "structure_from_the_learned_potentials": {"cell_angstrom": [10.5, 10.5, 29.0], "elements": "O O Si O O O O O O O Si O O O Si Si O O Si Si O O Si Si O O Si O Si Si O Si Si Si Si Si O Si Si O Si O Si O O O O O Si O O O O O O Si O O O O O O O Si O O Si O O O O O Hf O O Hf O O O O O Hf Hf Hf O Hf O O O O Hf O O O Hf O O Hf Hf O O O O O O O Hf O O O Hf Hf Hf O O O O O O O O Hf O O O Hf Hf Hf O Hf O Hf O O Hf O O O O Hf Hf Hf O O Cs Cs Cs O O Cs", "tags": "010111010010110100001001011111000111000000000101000011110111110111111000211212212211112222212211112211211212211121122121221121121222211211221221111111", "positions_angstrom": [[8.918, 8.432, 8.652], [3.199, 0.209, 12.488], [9.775, 1.052, 7.418], [7.949, 10.289, 10.398], [9.423, 8.365, 11.321], [5.572, 0.629, 11.353], [4.837, 8.443, 8.25], [9.803, 7.182, 13.719], [6.283, 1.078, 8.866], [0.777, 1.049, 6.831], [6.355, 7.935, 12.062], [5.702, 6.305, 5.821], [0.8, 0.19, 11.346], [4.746, 6.564, 10.208], [7.134, 6.383, 6.694], [1.59, 10.39, 12.79], [3.78, 4.45, 5.566], [2.109, 9.531, 5.706], [1.842, 8.138, 6.547], [5.511, 2.351, 8.22], [7.458, 8.463, 13.088], [2.535, 3.349, 7.52], [4.111, 5.93, 6.217], [7.792, 3.87, 10.605], [6.579, 3.515, 7.997], [9.559, 9.672, 13.82], [0.501, 1.359, 10.244], [3.889, 5.034, 12.115], [9.116, 8.4, 12.942], [8.377, 8.74, 10.147], [4.159, 5.885, 7.841], [8.142, 3.76, 7.719], [2.794, 3.078, 9.089], [1.338, 2.683, 13.932], [2.442, 4.409, 11.718], [10.262, 3.947, 12.016], [8.94, 2.442, 7.119], [2.239, 0.499, 6.404], [9.228, 8.556, 7.061], [8.087, 7.658, 6.292], [5.133, 6.892, 8.684], [8.111, 5.044, 6.694], [3.501, 2.99, 6.256], [4.367, 2.756, 9.289], [4.866, 2.257, 6.746], [10.45, 2.683, 11.021], [2.849, 6.98, 5.898], [6.308, 4.517, 10.754], [3.508, 9.333, 8.579], [3.264, 0.193, 7.685], [6.653, 6.576, 8.236], [2.259, 8.384, 8.116], [6.983, 7.961, 10.548], [0.949, 5.065, 11.889], [2.39, 3.138, 12.747], [4.317, 10.098, 11.52], [0.204, 7.961, 6.604], [2.487, 4.268, 10.109], [7.54, 2.29, 10.893], [6.018, 6.405, 12.493], [4.982, 8.78, 12.201], [1.147, 1.083, 13.828], [8.663, 4.085, 9.23], [6.834, 0.928, 10.376], [3.593, 9.734, 10.125], [8.746, 4.481, 11.786], [5.227, 5.553, 11.368], [1.897, 1.811, 9.559], [10.389, 3.381, 13.541], [9.102, 10.183, 6.809], [2.8, 1.732, 5.473], [9.939, 0.973, 9.038], [10.492, 8.181, 23.1], [5.275, 0.214, 19.851], [8.757, 5.434, 19.829], [6.991, 2.933, 23.102], [1.5, 7.192, 16.042], [1.744, 4.226, 23.474], [3.492, 1.458, 21.713], [1.553, 9.025, 13.603], [10.49, 9.432, 21.516], [3.492, 2.932, 23.1], [3.601, 0.971, 19.114], [0.691, 9.663, 18.824], [0.079, 1.094, 18.521], [8.876, 6.801, 18.1], [8.742, 1.787, 23.527], [3.492, 6.708, 21.715], [6.993, 6.708, 21.714], [8.74, 9.476, 23.474], [8.742, 5.595, 22.002], [8.493, 0.16, 19.786], [10.492, 6.71, 21.711], [1.74, 1.785, 23.525], [0.989, 1.54, 16.791], [6.955, 2.774, 17.954], [7.029, 5.546, 17.696], [0.059, 4.131, 19.368], [3.492, 8.182, 23.102], [5.241, 1.786, 23.526], [1.939, 0.293, 19.946], [2.302, 8.579, 18.398], [10.491, 1.459, 21.714], [4.403, 2.774, 19.083], [7.332, 7.666, 19.118], [5.242, 7.036, 23.526], [5.546, 6.748, 18.376], [6.991, 9.431, 21.518], [10.491, 4.183, 21.52], [7.352, 0.001, 17.464], [6.827, 9.622, 19.159], [8.549, 1.48, 18.083], [6.993, 8.18, 23.101], [1.747, 3.252, 18.602], [9.133, 7.692, 16.379], [5.237, 4.226, 23.475], [8.738, 4.228, 23.476], [5.237, 8.593, 18.055], [6.992, 1.458, 21.715], [2.978, 0.953, 17.276], [8.744, 7.035, 23.527], [5.242, 0.345, 22.002], [10.423, 7.809, 18.857], [10.417, 5.386, 17.794], [3.491, 4.182, 21.517], [3.349, 4.369, 19.386], [7.182, 4.115, 19.337], [1.74, 0.346, 21.999], [5.324, 5.341, 19.861], [5.241, 5.596, 22.002], [5.241, 9.476, 23.475], [8.74, 0.347, 22.002], [6.991, 4.181, 21.519], [3.616, 5.83, 17.93], [1.665, 6.793, 17.933], [1.74, 9.476, 23.473], [1.773, 2.969, 15.43], [1.663, 5.521, 19.866], [3.492, 9.43, 21.517], [10.492, 2.932, 23.102], [0.164, 8.437, 15.194], [1.741, 5.596, 22.002], [1.74, 7.035, 23.527], [9.591, 2.151, 16.448], [7.86, 1.152, 14.316], [3.904, 9.178, 15.513], [8.412, 5.09, 14.965], [8.913, 2.985, 19.5], [0.623, 10.004, 16.607], [4.668, 3.088, 16.016]]}, "structure_after_r2SCAN": {"cell_angstrom": [10.5, 10.5, 29.0], "elements": "O O Si O O O O O O O Si O O O Si Si O O Si Si O O Si Si O O Si O Si Si O Si Si Si Si Si O Si Si O Si O Si O O O O O Si O O O O O O Si O O O O O O O Si O O Si O O O O O Hf O O Hf O O O O O Hf Hf Hf O Hf O O O O Hf O O O Hf O O Hf Hf O O O O O O O Hf O O O Hf Hf Hf O O O O O O O O Hf O O O Hf Hf Hf O Hf O Hf O O Hf O O O O Hf Hf Hf O O Cs Cs Cs O O Cs", "tags": "010111010010110100001001011111000111000000000101000011110111110111111000211212212211112222212211112211211212211121122121221121121222211211221221111111", "positions_angstrom": [[8.918, 8.432, 8.652], [3.222, 0.322, 12.425], [9.775, 1.052, 7.418], [7.975, 10.319, 10.377], [9.443, 8.366, 11.308], [5.59, 0.652, 11.334], [4.837, 8.443, 8.25], [9.853, 7.279, 13.764], [6.283, 1.078, 8.866], [0.777, 1.049, 6.831], [6.386, 7.997, 12.09], [5.702, 6.305, 5.821], [0.794, 0.245, 11.325], [4.758, 6.621, 10.206], [7.134, 6.383, 6.694], [1.618, 10.492, 12.757], [3.78, 4.45, 5.566], [2.109, 9.531, 5.706], [1.842, 8.138, 6.547], [5.511, 2.351, 8.22], [7.5, 8.529, 13.099], [2.535, 3.349, 7.52], [4.111, 5.93, 6.217], [7.772, 3.912, 10.606], [6.579, 3.515, 7.997], [9.629, 9.797, 13.704], [0.483, 1.412, 10.244], [3.846, 5.182, 12.083], [9.168, 8.468, 12.941], [8.392, 8.762, 10.155], [4.159, 5.885, 7.841], [8.142, 3.76, 7.719], [2.794, 3.078, 9.089], [1.378, 2.83, 13.818], [2.422, 4.549, 11.627], [10.251, 4.048, 11.952], [8.94, 2.442, 7.119], [2.239, 0.499, 6.404], [9.228, 8.556, 7.061], [8.087, 7.658, 6.292], [5.133, 6.892, 8.684], [8.111, 5.044, 6.694], [3.501, 2.99, 6.256], [4.367, 2.756, 9.289], [4.866, 2.257, 6.746], [10.43, 2.762, 10.971], [2.849, 6.98, 5.898], [6.286, 4.561, 10.76], [3.508, 9.333, 8.579], [3.264, 0.193, 7.685], [6.653, 6.576, 8.236], [2.259, 8.384, 8.116], [6.988, 8.004, 10.56], [0.916, 5.183, 11.75], [2.386, 3.251, 12.601], [4.331, 10.137, 11.511], [0.204, 7.961, 6.604], [2.516, 4.332, 10.032], [7.526, 2.332, 10.878], [6.03, 6.467, 12.505], [5.007, 8.839, 12.224], [1.192, 1.244, 13.718], [8.663, 4.085, 9.23], [6.854, 0.952, 10.376], [3.604, 9.72, 10.124], [8.724, 4.559, 11.759], [5.232, 5.626, 11.38], [1.886, 1.836, 9.555], [10.425, 3.535, 13.482], [9.102, 10.183, 6.809], [2.8, 1.732, 5.473], [9.939, 0.973, 9.038], [10.667, 9.038, 23.349], [5.331, 1.174, 20.064], [8.901, 6.131, 20.056], [7.166, 3.79, 23.351], [1.691, 7.691, 16.296], [1.919, 5.083, 23.723], [3.666, 2.314, 21.961], [1.654, 9.129, 13.558], [10.665, 10.289, 21.765], [3.666, 3.788, 23.349], [3.556, 2.037, 19.33], [0.528, 10.377, 19.6], [0.26, 1.398, 18.402], [8.982, 7.438, 18.279], [8.917, 2.644, 23.775], [3.666, 7.565, 21.963], [7.168, 7.564, 21.963], [8.915, 10.333, 23.723], [8.917, 6.452, 22.25], [8.81, 0.815, 20.013], [10.667, 7.567, 21.959], [1.915, 2.642, 23.773], [1.071, 1.679, 16.592], [7.266, 3.515, 18.068], [7.146, 6.229, 17.948], [0.284, 4.869, 19.687], [3.667, 9.039, 23.35], [5.416, 2.642, 23.775], [2.006, 1.145, 20.228], [2.132, 9.455, 18.712], [10.666, 2.316, 21.962], [4.712, 3.76, 19.175], [7.487, 8.475, 19.231], [5.417, 7.892, 23.775], [5.708, 7.541, 18.617], [7.166, 10.288, 21.766], [10.666, 5.04, 21.769], [7.456, 0.713, 17.745], [6.854, 10.422, 19.438], [8.775, 2.131, 18.212], [7.168, 9.037, 23.35], [2.098, 3.868, 19.414], [9.262, 8.093, 16.458], [5.412, 5.083, 23.724], [8.913, 5.084, 23.725], [5.278, 9.4, 18.47], [7.167, 2.315, 21.963], [2.999, 1.756, 17.494], [8.919, 7.892, 23.775], [5.416, 1.202, 22.25], [10.38, 8.54, 19.102], [10.618, 6.054, 18.072], [3.666, 5.039, 21.765], [3.604, 5.266, 19.694], [7.35, 4.797, 19.511], [1.915, 1.203, 22.248], [5.517, 6.229, 20.138], [5.416, 6.453, 22.251], [5.416, 10.333, 23.723], [8.915, 1.204, 22.25], [7.166, 5.038, 21.767], [3.759, 6.72, 18.218], [1.729, 7.629, 18.249], [1.914, 10.333, 23.721], [1.865, 3.155, 15.291], [1.834, 6.383, 20.094], [3.666, 10.287, 21.766], [10.666, 3.788, 23.351], [0.3, 8.611, 15.173], [1.916, 6.453, 22.251], [1.915, 7.892, 23.775], [9.697, 2.548, 16.472], [7.818, 1.033, 14.677], [3.874, 9.75, 15.824], [8.779, 5.152, 15.401], [9.204, 3.661, 19.605], [0.81, 10.357, 16.03], [4.538, 4.08, 16.138]]}, "run_times": ["melt and quench of 2 cells with the learned potential PET-MAD, 64 runs (150 atoms): 2,106 to 4,467 s each on 4 vCPUs (AMD EPYC, Intel Xeon).", "r²SCAN relaxation, 127 runs (150 atoms): 109 to 1,030 s each on 16 vCPUs (AMD EPYC, Intel Xeon).", "HSE06 single point, 4 runs (150 atoms): 405 to 669 s each on 16 vCPUs (AMD EPYC, Intel Xeon)."]}